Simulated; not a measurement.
{"formula": "IrTeSe2", "space_group": "P1", "property": "plasma frequency and Fermi velocity", "method": {"name": "r²SCAN", "program": "The DFT code and BoltzTraP2 26.3.1", "known_error": "In our tests on 28 metals, its plasma frequencies missed the measured ones by 13% in the median and were mostly too high, most of all in the magnets Fe and FeSn, at 1.7 and 2.6 times the measured."}, "notes": ["BoltzTraP2 interpolated the bands from 4276 irreducible k-points. The sums over the Fermi surface are at 300 K, without spin–orbit coupling. The plasma frequency is Drude's, unscreened. All electrons are taken to have one mean free path λ, which isn't calculated. Correlations that make electrons heavier are left out."], "caution": "Some of these results are doubtful; see the notes after them.", "structure": {"cell": {"a": 5.146, "b": 6.098, "c": 6.899, "alpha": 64.54, "beta": 88.78, "gamma": 86.93}, "sites": [["Ir", "1a", 0, 0, 0], ["Ir", "1a", 0.0046, 0.697, 0.6147], ["Te", "1a", 0.209, 0.3821, 0.9899], ["Te", "1a", 0.3125, 0.7039, 0.3072], ["Se", "1a", 0.1864, 0.0512, 0.6414], ["Se", "1a", 0.7151, 0.9758, 0.3075], ["Se", "1a", 0.7959, 0.6522, 0.9706], ["Se", "1a", 0.815, 0.3167, 0.6372]], "relaxed_in": "r²SCAN", "starting_structure": "a calculated one from the Alexandria database"}, "values": {"plasma_frequency_eV": 0.45, "rms_fermi_velocity_1e5_m_per_s": 2.41, "resistivity_times_mean_free_path_1e-16_ohm_m2": 638, "lowest_plasma_frequency_eV": 0.21, "highest_plasma_frequency_eV": 0.6, "resistivity_times_mean_free_path_along_best_axis_1e-16_ohm_m2": 408, "resistivity_times_mean_free_path_along_worst_axis_1e-16_ohm_m2": null}, "ground_state": {"method": "r²SCAN", "program": "dft", "energy_above_hull_meV_per_atom": 90, "magnetic_order": "none"}, "notes_on_the_results": {"notes": ["The plasma frequency is 0.60 eV at 15° from the normal to the ab plane, 0.46 at 24° from [1−10] and 0.21 at 12° from [110], with a root mean square of 0.45. On their own k-mesh, these sums have 0.033 states per eV and atom at the Fermi level.", "The resistivity times λ is 408 × 10⁻¹⁶ Ω m² at 17° from the normal to the ab plane, 555 at 24° from [1−10] and 2200 at 10° from [110], with a harmonic mean of 638. A product of over 999 isn't given as a value, since it is only rough, and the k-mesh's noise can make it far too low.", "In this method it has few carriers, whose number rests on a slight overlap of the bands, so these figures are only rough.", "The remaining notes are on the crystal's structure and ground state.", "The ground state's bands, in r²SCAN, touch or overlap only slightly, and that functional can close a real gap."]}, "run_times": {"this_property": ["r²SCAN single point with band energies, 9 runs (8 atoms, 240 k-points): from 22 s (bands at 211 k-points) to 2.0 min (bands at 1,425 k-points) on 16 vCPUs, summing to 7.4 min.", "BoltzTraP2, band interpolation and Boltzmann transport, 3 runs (8 atoms, 2 bands): from 3 s (211 irreducible k-points) to 9 s (1,522 irreducible k-points) on 4 vCPUs (AMD EPYC), summing to 16 s.", "BoltzTraP2, band interpolation and Boltzmann transport (8 atoms, 2 bands, 4,276 irreducible k-points): 36 s on 32 vCPUs (AMD EPYC).", "Together these used 2.3 vCPU-hours."]}}